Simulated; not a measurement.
{"film": "amorphous In–Ga–Zn oxide (In:Ga:Zn = 1:2:1)", "defect": "an oxygen vacancy", "method": "Plane-wave PAW DFT in VASP 6.6.1, with the potentials In_d, Ga_d_GW, Zn, O and H, at 450 eV, in a periodic amorphous cell of about 72 metal atoms, made self-consistent at the one k-point (¼, ¼, ¼). Each run begins with a rough one in PBEsol, which in a charged cell gives a BRMIX warning, as it starts from neutral atoms. Every run is a single point at a structure that r²SCAN relaxed in our DFT code, in a cell that a learned potential had quenched. A defect's structure is a minimum from a search about one site. It needn't be the lowest there, nor its charge the stable one. The cell has one defect for about 100 O, and a uniform background cancels any charge. Its O are matched to the perfect film's by the least movement, which also names any vacant site, and a distance from the defect is from the nearest of that site and its H. The O K edge is the absorption of X-rays by one O's 1s electron, in the dipole approximation, as the mean of three polarisations. The cell is made self-consistent, without spin, with a whole 1s electron or half of one taken from that O and from the cell, in the meta-GGA r²SCAN or LAK. With that density held, the empty levels are found at four special k-points. A line's energy is its level, plus the cost in total energy of the whole hole in the same functional, plus one constant for each method, which puts crystalline ZnO's highest peak at 537.6 eV, the median of seven published spectra, which span 1.1 eV. Lines are Gaussians, 1 eV wide at half height, and there are no vibrations or excitations of a second electron. Everything is for 528 to 548 eV. The edge is where the cross-section first reaches 0.25 Mb, the mean energy is weighted by it, and a peak is a maximum that stands out by 3% of the highest. An initial-state shift is the depth of r²SCAN's 1s level with no hole, less the mean in the perfect cell. For that, the levels of the half of the atoms that lie furthest from the defect are aligned with the perfect cell's. The O is the hydroxyl's, or at a vacancy the one within 4 Å whose level the vacancy changes most, up or down. It's compared with the O at the same site of the perfect film. A film's spectrum would be the mean over all its O. In, Ga and Zn count as bonded to O within 2.65, 2.35 and 2.5 Å, and to H within 2.45, 2.2 and 2.25, and H to O within 1.3.", "film's_making": "The film is modelled by 8 cubic, periodic and stoichiometric cells of 171 atoms, with no surface and no hydrogen of their own. A learned potential cooled each from a melt, at 10 K/ps from 1,900 to 700 K, at no pressure. r²SCAN relaxed the cells to zero pressure, though a cube keeps a shear stress of about 1 GPa, and aged them: it put a vacancy (neutral, and +2) or a proton at each O, or a hydride beside each metal atom, relaxed, undid that and relaxed again, and kept any form that was over 0.04 eV lower with no O–O or metal–metal bond. A wider search can still find lower ones. A sputtered or ALD film isn't made so, and its structure may differ.", "known_errors": "At three sites in r²SCAN with a whole hole, a 3×3×3 mesh in place of the four k-points changed the cross-section by 1% on average, and moved the edge and peaks by at most 0.1 eV, though a faint peak can come or go. No larger cell was tried, and no second code has repeated a spectrum.", "lab_check": "Six measured peaks of crystalline β-Ga₂O₃, In₂O₃ and Mg(OH)₂ were compared with our nearest ones. On the scale that we had fixed beforehand, from the highest peaks of ZnO and MgO, r²SCAN's with a whole hole were 1.0 eV off on average, or 30% of the peaks' spacing, which misses our bar of 15%. That matched different peaks of MgO, so after seeing the spectra we set the scale here on ZnO alone. On it the miss is 0.5 eV (15%) with a whole hole in either functional, which is no fresh test. Half a hole does as well on the oxides, but gives no separate first peak in the hydroxide. The heights weren't checked, and we found no measured spectrum of a film like these or of a defect.", "series": "O K edges: oxygen vacancies in amorphous In–Ga–Zn oxide (In:Ga:Zn = 1:2:1)", "cell": {"name": "cell 8, site 91", "atoms_with_no_defect": "In18 Ga36 Zn18 O99", "side_Å": 12.93, "film's_density_g/cm³": 5.66}, "charge": "0", "metals_about_the_vacant_site_in_the_perfect_film": "InZn2", "atoms_within_4_Å_of_the_defect_or_described_below,_by_their_numbers_in_this_cell,_xyz_in_Å": "the vacant site: 0.00 0.00 0.00; Zn 56: -0.39 1.13 1.02; In 6: 1.45 -0.76 0.08; Zn 55: -1.23 -0.57 -1.27; O 111: 0.46 -1.57 -1.78; O 74: -2.26 0.98 -0.58; O 133: -0.09 0.32 2.88; O 79: 0.09 2.94 0.38; O 126: 1.70 1.66 -2.05; O 76: 2.26 -1.56 2.04; O 102: -0.66 -2.73 1.99; O 136: 3.29 -0.29 -0.97; Ga 51: 1.32 3.03 -0.96; O 154: -2.11 1.75 2.19; O 93: -2.91 -0.70 1.96; O 152: -1.38 -0.11 -3.32; Ga 37: -3.36 0.91 1.02; O 96: -2.65 -2.02 -1.71; O 90: 2.52 -2.88 -0.43; In 15: 0.57 -1.73 3.40; Ga 53: -1.94 0.10 3.36", "O": "atom 74", "is": "the most changed O within 4 Å", "neighbours_(and_how_many_O_each_metal_has)": "Ga at 1.94 Å (5 O), Ga at 1.98 Å (5 O), Zn at 1.99 Å (4 O), Zn at 2.48 Å (4 O)", "from_the_defect_Å": 2.53, "in_the_perfect_film": "Ga at 1.89 Å (5 O), Ga at 1.89 Å (5 O), Zn at 1.98 Å (4 O)", "moved_from_there_Å": 0.38, "initial-state_shift_in_r²SCAN_eV": -0.01, "of_which_the_change_from_the_perfect_film_eV": 0.38, "absorption_in_the_perfect_film": {"cross-section_in_Mb_at_every_0.5_eV_from_528_eV": {"r²SCAN, whole hole": "0.00 0.00 0.00 0.00 0.00 0.01 0.03 0.08 0.14 0.24 0.40 0.66 0.90 1.19 1.37 1.19 0.97 0.85 0.80 0.76 0.71 0.67 0.66 0.63 0.59 0.58 0.53 0.44 0.39 0.38 0.37 0.33 0.31 0.32 0.33 0.33 0.30 0.29 0.29 0.29 0.30", "r²SCAN, half a hole": "0.00 0.00 0.00 0.00 0.01 0.03 0.06 0.09 0.14 0.22 0.35 0.46 0.62 0.90 1.18 1.29 1.21 1.14 1.11 1.03 0.90 0.83 0.87 0.87 0.82 0.75 0.67 0.58 0.53 0.52 0.46 0.41 0.41 0.42 0.41 0.37 0.34 0.33 0.32 0.33 0.33", "LAK, whole hole": "0.00 0.00 0.00 0.00 0.00 0.01 0.03 0.08 0.15 0.25 0.42 0.66 0.88 1.19 1.33 1.14 0.95 0.85 0.81 0.72 0.66 0.64 0.62 0.58 0.55 0.56 0.52 0.44 0.39 0.38 0.36 0.31 0.29 0.30 0.32 0.32 0.29 0.26 0.27 0.29 0.30"}, "peaks_in_eV_(and_Mb)": {"r²SCAN, whole hole": "534.9 (1.37)", "r²SCAN, half a hole": "535.5 (1.29), 539.2 (0.88)", "LAK, whole hole": "534.9 (1.34)"}, "edge_eV": {"r²SCAN, whole hole": 532.54, "r²SCAN, half a hole": 532.64, "LAK, whole hole": 532.5}, "mean_energy_eV": {"r²SCAN, whole hole": 538.43, "r²SCAN, half a hole": 538.85, "LAK, whole hole": 538.38}}, "absorption_with_the_defect": {"cross-section_in_Mb_at_every_0.5_eV_from_528_eV": {"r²SCAN, whole hole": "0.00 0.00 0.00 0.00 0.00 0.01 0.04 0.12 0.28 0.52 0.88 1.04 0.96 1.00 1.09 0.98 0.87 0.75 0.71 0.66 0.59 0.55 0.48 0.46 0.51 0.55 0.52 0.48 0.46 0.48 0.50 0.44 0.36 0.33 0.33 0.32 0.31 0.29 0.27 0.28 0.30", "r²SCAN, half a hole": "0.00 0.00 0.00 0.00 0.01 0.03 0.09 0.19 0.31 0.48 0.71 0.84 0.94 1.05 1.11 1.18 1.09 1.01 1.00 0.89 0.80 0.68 0.61 0.62 0.66 0.64 0.60 0.58 0.59 0.63 0.61 0.52 0.44 0.42 0.41 0.40 0.36 0.32 0.31 0.32 0.36", "LAK, whole hole": "0.00 0.00 0.00 0.00 0.00 0.01 0.05 0.15 0.32 0.58 0.91 0.98 0.89 0.98 1.04 0.95 0.85 0.72 0.68 0.63 0.57 0.51 0.45 0.45 0.50 0.53 0.51 0.48 0.46 0.46 0.47 0.42 0.34 0.31 0.32 0.32 0.30 0.28 0.27 0.29 0.31"}, "peaks_in_eV_(and_Mb)": {"r²SCAN, whole hole": "533.5 (1.04), 534.9 (1.09), 540.5 (0.55), 542.9 (0.50)", "r²SCAN, half a hole": "535.5 (1.18), 540.1 (0.66), 542.6 (0.63)", "LAK, whole hole": "533.3 (1.00), 534.9 (1.05), 540.5 (0.53)"}, "edge_eV": {"r²SCAN, whole hole": 531.92, "r²SCAN, half a hole": 531.73, "LAK, whole hole": 531.83}, "mean_energy_eV": {"r²SCAN, whole hole": 538.27, "r²SCAN, half a hole": 538.53, "LAK, whole hole": 538.22}}, "change_from_the_perfect_film_eV": {"edge": {"r²SCAN, whole hole": -0.62, "r²SCAN, half a hole": -0.91, "LAK, whole hole": -0.68}, "mean energy": {"r²SCAN, whole hole": -0.16, "r²SCAN, half a hole": -0.32, "LAK, whole hole": -0.16}}, "run_times": ["r²SCAN ground state, with core levels and field gradients, in VASP, 2 runs (170 to 171 atoms): 664 to 720 s each on 16 vCPUs (Intel Xeon).", "r²SCAN single point with a core hole, and its absorption at that density, in VASP, 2 runs (170 to 171 atoms): 3,017 to 5,355 s each on 16 vCPUs (AMD EPYC).", "r²SCAN single point with half a core hole, and its absorption at that density, in VASP, 2 runs (170 to 171 atoms): 1,700 to 2,235 s each on 16 vCPUs (AMD EPYC, Intel Xeon).", "LAK single point with a core hole, and its absorption at that density, in VASP, 2 runs (170 to 171 atoms): 1,858 to 2,211 s each on 16 vCPUs (AMD EPYC, Intel Xeon).", "LAK ground state, with core levels and field gradients, in VASP, 2 runs (170 to 171 atoms): 875 to 942 s each on 16 vCPUs (AMD EPYC)."]}